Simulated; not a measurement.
{"formula": "Li3Ga(BO3)2", "space_group": "P-1", "property": "effective masses", "method": {"name": "r²SCAN without spin–orbit coupling or phonons, as the bare bands' conductivity masses, averaged over each edge's carriers at 300 K", "program": "The DFT code and BoltzTraP2 26.3.1", "known_error": "We have no test on bands as narrow as its holes', whose masses depend strongly on the functional, and whose real carriers often hop as small polarons, while in our tests the electrons' masses of 12 semiconductors were 8% off HSE06's."}, "notes": ["A carrier's mass is the harmonic mean over directions.", "The distance to the next band is the least at one k-point, among the states within 0.1 eV of the edge.", "Values are capped at 50 mₑ. A heavier mass is only rough, and the interpolation's noise can make it far too light.", "Coordinates of k are in the reciprocal axes of the conventional cell.", "The remaining notes are on the crystal's structure and ground state.", "The gap in r²SCAN is typically 20 to 30% too narrow, by our tests."], "caution": "The crystal's structure or ground state is in some doubt; see the notes after the results.", "structure": {"cell": {"a": 4.924, "b": 6.202, "c": 7.895, "alpha": 74.67, "beta": 90.84, "gamma": 90.46}, "sites": [["Li", "2i", 0.1761, 0.5335, 0.26], ["Li", "2i", 0.1659, 0.2425, 0.6085], ["Li", "2i", 0.3223, 0.4021, 0.9259], ["Ga", "2i", 0.3541, 0.0512, 0.2688], ["B", "2i", 0.1613, 0.8248, 0.9105], ["B", "2i", 0.3408, 0.6742, 0.5703], ["O", "2i", 0.1217, 0.1737, 0.0902], ["O", "2i", 0.2063, 0.5111, 0.6832], ["O", "2i", 0.2236, 0.7833, 0.4078], ["O", "2i", 0.2995, 0.6684, 0.0305], ["O", "2i", 0.2895, 0.9857, 0.778], ["O", "2i", 0.3894, 0.2661, 0.3985]], "relaxed_in": "r²SCAN", "starting_structure": "a calculated one from the Materials Project"}, "values": {"electron_mass_mₑ": 0.64, "electron_masses_by_direction_mₑ": {"at 14° from [1−1−1]": 0.54, "at 23° from the normal to the bc plane": 0.65, "at 14° from [01−1]": 0.78}, "electron_density_of_states_mass_mₑ": 0.64, "effective_density_of_conduction_states_at_300_K_per_cm3": 1.3e+19, "conduction_bottom_at": "Γ", "distance_to_the_next_conduction_band_eV": 1.73, "hole_mass_mₑ": 8.7, "hole_masses_by_direction_mₑ": {"at 7° from the normal to the bc plane": 3.8, "at 7° from the normal to the ac plane": 15, "at 5° from c": "over 50"}, "hole_density_of_states_mass_mₑ": 9.4, "effective_density_of_valence_states_at_300_K_per_cm3": 7.2e+20, "valence_top_at": "zone-boundary point k = (0.5, −0.5, 0)", "distance_to_the_next_valence_band_eV": 0.07}, "ground_state": {"method": "r²SCAN", "program": "dft", "energy_above_hull_meV_per_atom": 14, "magnetic_order": "none"}, "notes_on_the_results": {"notes": ["Holes, whose edge lies at the zone-boundary point k = (0.5, −0.5, 0): 3.80 mₑ at 7° from the normal to the bc plane, 15.3 at 7° from the normal to the ac plane and 69 at 5° from c, with a harmonic mean of 8.74. Their density-of-states mass, with all bands and valleys, is 9.41 mₑ. At the edge's own wavevector, the next band lies 0.22 eV lower. Among the states within 0.1 eV of the edge, that vertical distance falls to about 0.07 eV.", "The remaining notes are on the crystal's structure and ground state.", "The crystal's relaxation moved far from the starting structure."]}, "run_times": {"this_property": ["r²SCAN single point with band energies, 5 runs (24 atoms, 48 k-points): from 11 s to 18 s (both of those: bands at 320 k-points) on 16 vCPUs (AMD EPYC), summing to 75 s.", "BoltzTraP2, band interpolation and Boltzmann transport (24 atoms, 5 bands, 658 irreducible k-points): 15 s on 4 vCPUs (AMD EPYC).", "Together these used 21 vCPU-minutes."]}}